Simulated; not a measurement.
{"formula": "SrNbO3", "space_group": "P4/mbm", "property": "relaxed structure and formation energy", "method": {"name": "r²SCAN", "program": "dft", "known_error": "On oxides and halides in our tests, it missed measured formation enthalpies by 0.07 eV per atom and volumes by 1% on average. Its competing phases and elements may have used any of our builds. Put on one zero, their energies agreed within 0.13 meV per atom in nine of ten, but about one magnetic run in fifty ended in another state."}, "notes": ["A learned potential took the relaxation's first steps, and DFT finished it. No distortion of lower symmetry was looked for, except any that an order of spins or orbitals brings, so the crystal may be unstable against one.", "The hull is built from a list of measured and predicted phases of these elements, in the same method. Most of those were relaxed by a learned potential and then loosely by DFT, which in a few left the potential's cell as it was.", "In our tests the cohesive energies of 22 transition metals missed by 0.4 eV per atom on average, and a compound carries its elements' errors in proportion.", "The states at the Fermi level are averaged over about 0.1 eV.", "A label such as O1 counts that element's sites, in the structure's order.", "The formation energy is relative to fcc Sr (ferromagnetic in r²SCAN, unlike the real metal; the moments lower that metal by about 8 meV per Sr atom), bcc Nb and O₂ molecules.", "The relaxed crystal is itself among the listed phases, one from the Materials Project."], "structure": {"cell": {"a": 5.678, "c": 4.06}, "sites": [["Sr", "2c", 0, 0.5, 0.5], ["Nb", "2a", 0, 0, 0], ["O", "2b", 0, 0, 0.5], ["O", "4g", 0.2189, 0.7189, 0]], "relaxed_in": "r²SCAN", "before_relaxation": {"source": "a calculated one from the Alexandria database", "space_group": "P4/mbm", "cell": {"a": 5.738, "c": 4.123}, "sites": [["Sr", "2c", 0, 0.5, 0.5], ["Nb", "2a", 0, 0, 0], ["O", "2b", 0, 0, 0.5], ["O", "4g", 0.2138, 0.7138, 0]]}}, "values": {"formation_energy_eV_per_atom": -3.095, "energy_above_hull_meV_per_atom": 0, "cohesive_energy_eV_per_atom": 6.45, "band_gap_eV": 0.0, "states_at_fermi_level_per_eV_per_atom": 0.25, "unenhanced_sommerfeld_coefficient_mJ_per_K2_per_mol_of_atoms": 0.6, "density_g_per_cm3": 5.8, "volume_Å3_per_atom": 13.09, "magnetic_order": "none", "dimensions_of_bonding": 3, "is_polar": false, "nearest_neighbours_Å": {"Nb–O": 2.02, "Sr–O": 2.69}, "neighbours": {"Sr": "12 O (4 at 2.69, 4 at 2.84 and 4 at 3.04 Å) [SrO₁₂ cuboctahedron]", "Nb": "6 O (4 at 2.02 and 2 at 2.03 Å) [NbO₆ octahedron]", "O1": "2 Nb at 2.03 Å (180° apart) and 4 Sr at 2.84 Å", "O2": "2 Nb at 2.02 Å (166° apart) and 4 Sr (2 at 2.69 and 2 at 3.04 Å)"}, "shortest_distances_of_other_pairs_Å": {"Sr–Nb": 3.49}, "lowest_mixture_of_other_formulas": [{"formula": "Sr7Nb6O21", "space_group": "R-3", "share_of_atoms": 0.486, "formation_energy_eV_per_atom": -3.182, "structure_is_from": "the Materials Project"}, {"formula": "SrNb2O4", "space_group": "Pbcm", "share_of_atoms": 0.3, "formation_energy_eV_per_atom": -2.891, "structure_is_from": "the Materials Project"}, {"formula": "Sr4Nb2O9", "space_group": "P6_3/m", "share_of_atoms": 0.214, "formation_energy_eV_per_atom": -3.182, "structure_is_from": "the Materials Project"}], "energy_above_that_mixture_meV_per_atom": 0}, "measured": ["Measured at an unlisted temperature, in space group Pnma: a = 5.689 Å, b = 8.068 Å and c = 5.694 Å (Hannerz et al., Journal of Solid State Chemistry 147, 421, 1999; COD 1521114). The relaxed volume is 0.2% larger. The relaxed crystal is more symmetric than the measured one: its cell's shape differs by strains of up to 0.6%, and its atoms are displaced by up to 0.14 Å. The measured crystal has twice as many atoms in its primitive cell.", "Measured on SrNbO3 (Pnma): volume 13.07 Å³/atom (diffraction)."], "notes_on_the_results": {"notes": ["Through its 12 O, Sr shares faces with 6 Sr and 8 Nb, and corners with 12 Sr. Through its 6 O, Nb shares faces with 8 Sr, and corners with 6 Nb (Nb–O–Nb 166 to 180°).", "Another structure of this formula, a measured one (COD 1521114) in space group Pnma, is level with the crystal, and has nearly the same volume.", "No lower state came from starting with parallel or opposed spins."]}, "run_times": {"relaxation_and_ground_state": ["The learned potential PET-MAD, first guess at the structure, which DFT may not use (10 atoms): 13 s on 4 vCPUs (AMD EPYC).", "r²SCAN single point, 12 runs: from 6 s (10 atoms, 144 k-points, light settings) to 20 s (20 atoms, 72 k-points, spin-polarised, light settings) on 4 vCPUs (AMD EPYC), summing to 2.3 min.", "r²SCAN relaxation (10 atoms, 300 k-points, 7 steps): 21 s on 4 vCPUs (AMD EPYC).", "r²SCAN relaxation (10 atoms, 648 k-points, 6 steps): 12 s on 16 vCPUs (AMD EPYC).", "r²SCAN single point with band energies (10 atoms, 350 k-points, bands at 176 k-points): 7 s on 16 vCPUs (AMD EPYC).", "Together these used 16 vCPU-minutes."]}}